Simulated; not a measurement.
{"formula": "Y6CmO12", "space_group": "R-3", "property": "refractive index and optical absorption", "method": {"name": "r²SCAN by independent particles, moved to HSE06's gap, without excitons, local fields, phonons or spin–orbit coupling", "program": "dft", "known_error": "We have no test on magnets, and in our tests on 54 other crystals with direct gaps over 1.2 eV, it missed the refractive index measured below the gap by 3% on average."}, "notes": ["In a magnet one shift for all transitions is crude, and those within an ion's own shell, which colour many such crystals, are missing. If p, d or f levels of Cm form a band edge, spin–orbit coupling mixes them, which can brighten a weak or forbidden transition, though not one that parity forbids. r²SCAN misplaces the f levels of Cm, so the transitions from or to them are unreliable.", "Spin–orbit coupling, which is left out, widens the band gap by an estimated 0.07 eV, and may move the onsets by as much.", "The onsets share the error of HSE06's gap. We have no test on such magnets, and in our tests on four magnetic dioxides of actinides HSE06 missed the measured gap by 0.3 eV on average.", "Coordinates of k are in the reciprocal axes of the conventional cell.", "The remaining notes are on the crystal's structure and ground state.", "Nearly all the compounds of Cm from which the hull is built are copies of like elements' compounds, so a missing competing phase is likelier than usual.", "A partly filled 5f shell has several states in r²SCAN, and a calculation can end in one that is up to 0.1 eV per atom above the lowest, with another gap and another ranking of the magnetic orders.", "The ground state's moments on curium are the spins alone, without the orbital moments that spin–orbit coupling brings. The real moments on curium, and their order, may be quite different, or they may vanish.", "r²SCAN puts the filled 5f levels of curium too high and the empty ones too low, so the real gap may be much wider than r²SCAN's, as it was by 1.5 to 2 eV in our tests of three dioxides.", "r²SCAN can choose the wrong magnetic order, or give one to a crystal that really has none."], "caution": "Some of these results are doubtful; see the notes after them.", "values": {"refractive_index_at_long_wavelengths": 2.21, "electronic_permittivity": 4.89, "refractive_index_at_589_nm": 2.49, "refractive_index_at_589_nm_by_polarisation": {"across c": 2.51, "along c": 2.45}, "birefringence_at_long_wavelengths": 0.072, "birefringence_at_589_nm": 0.064, "abbe_number": null, "onset_of_direct_absorption_at_1_per_μm_eV": 1.95, "onset_above_band_gap_eV": 0.11, "onset_of_direct_absorption_at_10_per_μm_eV": 2.56, "direct_absorption_at_589_nm_per_μm": 2.0, "efficiency_of_an_ideal_solar_cell_0.5_μm_thick_by_direct_absorption_percent": 22.0}, "structure": {"cell": {"a": 9.899, "c": 9.391}, "sites": [["Y", "18f", 0.0398, 0.2525, 0.642], ["Cm", "3a", 0, 0, 0], ["O", "18f", 0.0313, 0.2221, 0.3993], ["O", "18f", 0.0425, 0.1995, 0.8883]], "relaxed_in": "r²SCAN", "starting_structure": "a guess, made by putting other elements into another crystal's structure, with its cell estimated from like compounds, by learned potentials and a fit to DFT's volumes"}, "ground_state": {"method": "r²SCAN", "program": "dft", "energy_above_hull_meV_per_atom": 14, "magnetic_order": "ferromagnetic"}, "notes_on_the_results": {"notes": ["Every transition is moved up by 0.87 eV, which makes the least direct gap 1.88 eV, as in HSE06. The band gap in HSE06 is 1.83 eV, and without phonons nothing is absorbed between the two.", "The transition across r²SCAN's least direct gap, at a point near k = (0.58, 0.37, 0.08), is forbidden or nearly so: its Kane energy 2|p|²/m is under 0.01 eV. No transition at that point up to 3.0 eV higher has a mean Kane energy of 1 eV.", "The polarisations' onsets lie close together: their spread, from where one reaches 1 per μm to where all do, is 0.05 eV.", "Up to 9 eV, the mean ε₂, smoothed by 0.1 eV, has peaks of 3.5 at 3.2 eV, 2.5 at 5.0 eV and 4.2 at 8.0 eV.", "Light of 589 nm lies above the direct gap, so the index there is the real part of a complex one, which we haven't tested and which can change fast with the wavelength. The mean index rises by 0.2627 from 656 to 486 nm, for an Abbe number of 5.7, which doesn't count, since the crystal absorbs at or near those wavelengths.", "Sunlight (AM1.5G) offers 18.7 mA/cm² above the band gap of 1.83 eV, of which a film 500 nm thick on a mirror, with no reflection at its front, absorbs 15.6. With only the radiative loss of a perfect absorber with that gap, a film's efficiency would be 22.0%."]}, "run_times": {"this_property": ["HSE06 single point with band energies (19 atoms, 54 k-points, bands at 4 k-points, spin-polarised): 4.8 min on 16 vCPUs (Intel Xeon).", "PBEsol+U single point, 2 runs (19 atoms, 3×3×3 k-mesh, spin-polarised): 14 to 17 s each on 4 vCPUs (Intel Xeon).", "PBEsol+U single point (19 atoms, 3×3×3 k-mesh, spin-polarised): 15 s on 16 vCPUs (Intel Xeon).", "PBEsol+U search for the lowest filling of the orbitals (19 atoms, 3×3×3 k-mesh, spin-polarised, light settings): 3.7 min on 4 vCPUs (Intel Xeon).", "HSE06 single point (19 atoms, 54 k-points, spin-polarised): 2.8 min on 16 vCPUs (Intel Xeon).", "r²SCAN single point with independent-particle optics, 2 runs (19 atoms, 192 k-points, spin-polarised): 35 s (1 k-point for the optics, 67 empty bands) and 32 min (100 empty bands, k·p interpolation between the k-points) on 16 vCPUs (Intel Xeon).", "Together these used 11 vCPU-hours."]}}